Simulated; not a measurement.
{"material": "amorphous In₇₁Zn₂₉ oxide", "family": "amorphous oxide semiconductors", "design": {"base": "In", "second": "Zn", "second_percent": 29, "third": null, "third_percent": 0, "fourth": null, "fourth_percent": 0}, "nominal_atomic_percent": {"In": 30.15, "O": 57.54, "Zn": 12.31}, "method": "One cell of this glass, which learned potentials quenched from the melt and DFT then relaxed. One cell's values scatter about the glass's. Springs kept the hot anions from pairing. So fast a quench leaves more disorder than a real glass has, and the composition may really crystallise or unmix. VASP then calculated the cells in r²SCAN+rVV10 at one k-point, without spin. A cell counts as relaxed if no force is over 0.15 eV/Å. A learned potential proposes how the ions follow a strain or a field, and directions in which it slides are pinned. That can leave one cell's modulus a fifth too high. The moduli are Voigt's averages, an upper bound. Neighbours are counted within 1.32 times the cation's usual distance to its three nearest anions, and their means are over the cations. The mean bond length averages each kind of bond's median. The formation energy is from the elements' crystals and molecules, whose runs had their own cutoff and k-meshes, with no correction. The electrons' responses are plain r²SCAN's. ε∞ is from our DFT code, by perturbation theory on a 3×3×3 mesh, with the cells as VASP had relaxed them. The ions' part of κ is VASP's, with Born charges from a finite field at one k-point. The spectrum is VASP's, of independent electrons on a 3×3×3 mesh, with the empty bands raised by HSE06's shift. Tauc's line is fitted where α is 30,000 to 200,000 per cm, and no gap is given where it ends well below the cells' lowest transitions. The index is at 633 nm, from our DFT code's ε∞, with that spectrum's dispersion.", "check_against_measurements": {"summary": "Against measurements on dense films and bulk glasses of oxides and oxynitrides, this method's mean error, and its root-mean-square error in a change, were: density 1% low and 5% (45 cases); Young's modulus 18% low and 21% (29 cases); index 1% high and 3% (34 cases); dielectric constant κ 3% low and 37% (76 cases); Tauc gap 13% low and 23% (31 cases, and 1 with no value). Over amorphous materials of all sorts, they were 1% high and 2% for 50 bond lengths, and 1% high and 13% for 53 coordination numbers. No formation energy or thermal conductivity was compared. Those cases had ε∞ from VASP's finite field at one k-point, so the index and κ with our DFT code's ε∞ haven't been compared with measurements.", "properties": {"density": {"bar": "met", "least_change_taken_as_resolved": "12%"}, "Young's modulus": {"bar": "missed, with an error in a change of 21% (23% among films), against a bar of 11% and 64% for predicting no change", "least_change_taken_as_resolved": "26%"}, "refractive index": {"bar": "missed, with an error in a change of 4.1% among films, against a bar of 3.5% and 19% for predicting no change", "least_change_taken_as_resolved": "7%"}, "dielectric constant κ": {"bar": "missed, with an error in a change of 37% (45% among films), against a bar of 15% and 90% for predicting no change", "least_change_taken_as_resolved": "57%"}, "mean bond length": {"bar": "missed, with an error in a change of 2.7% among films, against a bar of 2% and 22% for predicting no change", "least_change_taken_as_resolved": "4%"}, "mean coordination number": {"bar": "missed, with an error in a change of 13% (15% among films), against a bar of 10% and 69% for predicting no change", "least_change_taken_as_resolved": "17%"}}}, "atoms_in_the_cell": {"In": 30, "O": 57, "Zn": 12}, "density_g_per_cm3": 6.622, "youngs_modulus_gpa": 115.005, "mean_coordination": 5.31, "mean_bond_length_angstrom": 2.131, "formation_energy_ev_per_atom": -1.714, "static_dielectric_constant": 15.355, "refractive_index": 2.223, "bulk_modulus_gpa": 99.516, "shear_modulus_gpa": 43.983, "electronic_dielectric_constant": 4.569, "hse06_gap_between_levels_at_gamma_ev": 2.017, "failures": [], "structure_from_the_learned_potential": {"cubic_cell_side_angstrom": 10.912, "positions_angstrom": {"In": [[6.682, 9.58, 1.37], [9.628, 4.449, 2.836], [2.123, 5.018, 7.35], [0.812, 2.27, 7.183], [6.417, 3.58, 8.397], [9.245, 8.958, 4.118], [8.687, 1.412, 2.859], [5.604, 6.846, 7.282], [8.809, 8.536, 9.168], [9.505, 7.053, 0.875], [6.128, 10.018, 8.423], [1.249, 2.758, 4.092], [6.729, 6.789, 3.474], [4.146, 0.673, 3.036], [0.381, 8.259, 6.722], [5.929, 3.661, 2.386], [3.139, 7.598, 5.193], [6.561, 6.629, 10.517], [4.288, 4.248, 5.066], [7.644, 3.634, 5.578], [1.499, 7.394, 10.203], [2.219, 5.12, 2.022], [8.894, 0.334, 6.931], [9.143, 1.411, 9.939], [6.016, 1.175, 5.977], [3.962, 7.738, 1.935], [0.935, 10.496, 9.303], [3.435, 1.652, 8.854], [1.217, 1.643, 1.174], [9.732, 5.103, 8.529]], "O": [[8.451, 6.118, 2.396], [8.152, 0.217, 1.164], [1.5, 6.593, 6.106], [7.967, 8.343, 0.176], [1.861, 9.39, 5.386], [6.138, 4.721, 0.599], [0.741, 4.738, 3.54], [3.36, 6.071, 0.454], [10.448, 0.963, 8.312], [10.03, 9.83, 6.012], [10.218, 8.505, 2.254], [2.409, 8.708, 0.708], [5.376, 1.755, 1.795], [6.666, 8.005, 8.738], [5.476, 5.513, 8.972], [3.964, 5.815, 6.403], [0.043, 4.297, 6.974], [0.095, 1.597, 5.386], [5.545, 3.235, 6.422], [1.995, 3.479, 0.709], [2.099, 3.259, 8.595], [2.124, 1.118, 3.005], [2.495, 0.608, 10.501], [8.567, 5.806, 10.258], [2.436, 3.395, 5.748], [8.067, 3.275, 1.968], [10.015, 10.786, 3.374], [1.584, 8.704, 8.451], [7.777, 2.064, 7.097], [2.398, 7.034, 3.174], [9.99, 3.469, 9.987], [10.59, 2.505, 2.507], [7.021, 10.239, 6.376], [9.643, 7.208, 7.803], [7.283, 8.973, 3.441], [4.591, 9.864, 1.97], [4.813, 2.885, 9.742], [9.174, 4.728, 4.848], [1.033, 5.709, 9.101], [6.902, 7.204, 5.653], [5.92, 7.466, 1.42], [4.847, 0.568, 7.72], [10.749, 0.525, 0.103], [10.046, 7.317, 5.083], [4.834, 7.736, 3.957], [4.566, 0.079, 4.932], [7.85, 4.893, 7.4], [10.57, 8.728, 10.36], [8.217, 10.533, 8.898], [3.784, 3.99, 3.07], [7.244, 1.923, 4.319], [6.25, 4.777, 4.139], [4.496, 8.646, 6.657], [7.382, 2.481, 10.003], [5.539, 10.495, 10.444], [0.559, 6.307, 0.999], [2.107, 0.544, 7.634]], "Zn": [[5.923, 9.099, 5.11], [1.077, 7.957, 2.206], [3.698, 10.165, 0.23], [4.363, 4.636, 10.548], [5.892, 1.522, 10.863], [0.572, 10.743, 4.757], [3.321, 10.326, 6.526], [0.06, 5.511, 5.249], [9.88, 10.073, 1.196], [0.976, 4.017, 10.125], [8.592, 6.537, 6.185], [8.099, 4.033, 0.158]]}}, "structure_relaxed_by_dft": {"cubic_cell_side_angstrom": 10.883, "positions_angstrom": {"In": [[6.663, 9.578, 1.339], [9.63, 4.467, 2.803], [2.118, 4.999, 7.351], [0.791, 2.259, 7.178], [6.381, 3.568, 8.378], [9.198, 8.95, 4.134], [8.66, 1.433, 2.842], [5.634, 6.793, 7.249], [8.778, 8.513, 9.134], [9.479, 7.059, 0.861], [6.085, 9.953, 8.355], [1.233, 2.739, 4.088], [6.709, 6.784, 3.446], [4.137, 0.691, 3.033], [0.39, 8.239, 6.719], [5.929, 3.638, 2.383], [3.145, 7.572, 5.204], [6.532, 6.599, 10.492], [4.261, 4.23, 5.05], [7.605, 3.656, 5.548], [1.516, 7.356, 10.208], [2.222, 5.094, 2.018], [8.884, 0.35, 6.91], [9.096, 1.37, 9.948], [6.002, 1.18, 5.953], [3.943, 7.751, 1.947], [0.931, 10.448, 9.291], [3.421, 1.641, 8.82], [1.234, 1.63, 1.166], [9.694, 5.092, 8.504]], "O": [[8.423, 6.113, 2.377], [8.142, 0.251, 1.124], [1.511, 6.574, 6.117], [7.934, 8.336, 0.174], [1.873, 9.354, 5.365], [6.107, 4.702, 0.597], [0.758, 4.723, 3.544], [3.331, 6.076, 0.439], [10.416, 0.955, 8.316], [10.019, 9.806, 6.008], [10.187, 8.481, 2.274], [2.381, 8.699, 0.736], [5.375, 1.738, 1.779], [6.656, 7.962, 8.71], [5.438, 5.495, 8.95], [3.966, 5.799, 6.388], [0.03, 4.284, 6.959], [0.067, 1.587, 5.377], [5.515, 3.231, 6.407], [2.025, 3.462, 0.704], [2.089, 3.246, 8.583], [2.103, 1.085, 3.018], [2.488, 0.612, 10.471], [8.542, 5.802, 10.221], [2.421, 3.374, 5.743], [8.056, 3.286, 1.96], [9.969, 10.773, 3.364], [1.612, 8.665, 8.446], [7.767, 2.082, 7.052], [2.411, 6.982, 3.188], [9.952, 3.447, 9.967], [10.575, 2.508, 2.481], [7.024, 10.223, 6.328], [9.625, 7.185, 7.771], [7.262, 8.978, 3.399], [4.587, 9.854, 1.967], [4.786, 2.873, 9.712], [9.149, 4.724, 4.814], [1.02, 5.694, 9.089], [6.913, 7.197, 5.613], [5.89, 7.443, 1.415], [4.845, 0.584, 7.695], [10.733, 0.504, 0.113], [10.057, 7.31, 5.047], [4.822, 7.733, 3.96], [4.545, 0.077, 4.925], [7.798, 4.908, 7.378], [10.543, 8.674, 10.329], [8.175, 10.503, 8.857], [3.765, 3.931, 3.058], [7.178, 1.949, 4.269], [6.213, 4.785, 4.126], [4.519, 8.632, 6.694], [7.358, 2.471, 9.96], [5.521, 10.444, 10.388], [0.54, 6.253, 1.025], [2.089, 0.534, 7.609]], "Zn": [[5.909, 9.089, 5.085], [1.053, 7.894, 2.271], [3.691, 10.136, 0.222], [4.326, 4.614, 10.52], [5.869, 1.509, 10.814], [0.589, 10.711, 4.729], [3.317, 10.306, 6.511], [0.079, 5.503, 5.234], [9.875, 10.065, 1.245], [0.964, 4.002, 10.114], [8.602, 6.508, 6.134], [8.095, 4.015, 0.145]]}}, "run_times": ["melt and quench on the learned potential PET-MAD-S 1.6, 5 runs (99 atoms): 2,099 to 6,553 s each on 16 vCPUs (AMD EPYC, Intel Xeon).", "r²SCAN response to a field in our DFT code, 4 runs (99 to 101 atoms): 30 to 31 s each on one H100."]}